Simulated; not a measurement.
{"formula": "NbV2Ga2", "space_group": "P4/mbm", "property": "relaxed structure and formation energy", "method": {"name": "r²SCAN", "program": "dft", "known_error": "On magnetic metals in our tests, it missed measured formation enthalpies by 0.08 eV per atom and volumes by 2% on average. Its competing phases and elements may have used any of our builds. Put on one zero, their energies agreed within 0.13 meV per atom in nine of ten, but about one magnetic run in fifty ended in another state."}, "notes": ["A learned potential took the relaxation's first steps, and DFT finished it. No distortion of lower symmetry was looked for, except any that an order of spins or orbitals brings, so the crystal may be unstable against one.", "The hull is built from a list of measured and predicted phases of these elements, in the same method. Most of those were relaxed by a learned potential and then loosely by DFT, which in a few left the potential's cell as it was.", "In our tests the cohesive energies of 22 transition metals missed by 0.4 eV per atom on average, and a compound carries its elements' errors in proportion.", "The states at the Fermi level are averaged over about 0.1 eV.", "The formation energy is relative to bcc Nb, bcc V and α-Ga.", "Our list of phases has no other structure of this formula, so none was compared."], "caution": "Some of these results are doubtful; see the notes after them.", "structure": {"cell": {"a": 6.827, "c": 3.228}, "sites": [["Nb", "2a", 0, 0, 0], ["V", "4h", 0.1749, 0.6749, 0.5], ["Ga", "4g", 0.3736, 0.8736, 0]], "relaxed_in": "r²SCAN", "before_relaxation": {"source": "a calculated one from the Alexandria database", "space_group": "P4/mbm", "cell": {"a": 6.838, "c": 3.245}, "sites": [["Nb", "2a", 0, 0, 0], ["V", "4h", 0.1742, 0.6742, 0.5], ["Ga", "4g", 0.3731, 0.8731, 0]]}}, "values": {"formation_energy_eV_per_atom": -0.247, "energy_above_hull_meV_per_atom": 98, "cohesive_energy_eV_per_atom": 4.54, "band_gap_eV": 0.0, "states_at_fermi_level_per_eV_per_atom": 0.44, "unenhanced_sommerfeld_coefficient_mJ_per_K2_per_mol_of_atoms": 1.05, "density_g_per_cm3": 7.38, "volume_Å3_per_atom": 15.05, "magnetic_order": "antiferromagnetic", "kind_of_order_is_decided_in_this_method": true, "net_moment_μB_per_formula_unit": 0.0, "dimensions_of_bonding": 3, "is_polar": false, "nearest_neighbours_Å": {"Ga–Ga": 2.44, "V–Ga": 2.51, "Nb–Ga": 2.69}, "neighbours": {"Nb": "4 Ga at 2.69 Å, 8 V at 2.99 Å and 2 Nb at 3.23 Å", "V": "6 Ga (2 at 2.51 and 4 at 2.64 Å), 4 Nb at 2.99 Å and 2 V at 3.23 Å", "Ga": "1 Ga at 2.44 Å, 6 V (2 at 2.51 and 4 at 2.64 Å) and 2 Nb at 2.69 Å"}, "lowest_mixture_of_other_formulas": [{"formula": "VGa", "space_group": "P4/mmm", "share_of_atoms": 0.4, "formation_energy_eV_per_atom": -0.301, "structure_is_by_analogy": true}, {"formula": "Nb3Ga2", "space_group": "P4/mbm", "share_of_atoms": 0.333, "formation_energy_eV_per_atom": -0.449, "structure_is_from": "the Materials Project"}, {"formula": "V3Ga", "space_group": "Fm-3m", "share_of_atoms": 0.267, "formation_energy_eV_per_atom": -0.278, "structure_is_from": "our own calculations"}], "energy_above_that_mixture_meV_per_atom": 98}, "notes_on_the_results": {"notes": ["Only some starts reach its moments, and DFT often gives such a metal moments that the real one lacks, so this one's may not be real.", "In its magnetic order, a distortion strains the crystal by up to 0.7% and shifts atoms by up to 0.06 Å, which is averaged out in the structure that is given."]}, "run_times": {"relaxation_and_ground_state": ["The learned potential PET-OMat, first guess at the structure, which DFT may not use (10 atoms): 6 s on 4 vCPUs (AMD EPYC).", "r²SCAN single point, 12 runs: from 9 s (10 atoms, 216 k-points, light settings) to 61 s (10 atoms, 216 k-points, spin-polarised, light settings) on 4 vCPUs, summing to 5.5 min.", "r²SCAN single point, 6 runs (spin-polarised): from 14 s to 41 s (both of those: 20 atoms, 108 k-points, light settings) on 16 vCPUs (Intel Xeon), summing to 2.6 min.", "r²SCAN relaxation, 2 runs (10 atoms, 252 k-points, 5 steps): 18 to 31 s each on 4 vCPUs (Intel Xeon).", "r²SCAN relaxation (10 atoms, 252 k-points, spin-polarised, 8 steps): 84 s on 16 vCPUs (Intel Xeon).", "r²SCAN single point with band energies (10 atoms, 550 k-points, bands at 270 k-points, spin-polarised): 90 s on 16 vCPUs (Intel Xeon).", "Together these used 1.9 vCPU-hours."]}}